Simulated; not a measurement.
{"formula": "Ca2Nb2O7", "space_group": "P2_1", "property": "refractive index and optical absorption", "method": {"name": "r²SCAN by independent particles, moved to HSE06's gap, without excitons, local fields, phonons or spin–orbit coupling", "program": "dft", "known_error": "In our tests on 54 crystals with direct gaps over 1.2 eV, it missed the refractive index measured below the gap by 3% on average, while Abbe numbers were about a quarter too high, and absorption near the edge was often only half the measured."}, "notes": ["The onsets share the error of HSE06's gap. In our tests on 35 oxides of early transition metals to which it gave over 4 eV, HSE06's gap was always wider than the measured one, mostly an edge of absorption, by 1.0 eV on average.", "The remaining notes are on the crystal's structure and ground state.", "In a wide-gap oxide of Ti, V, Nb, Ta, Mo or W, the gap in r²SCAN is typically 0 to 15% below the measured edge of absorption, by our tests."], "values": {"refractive_index_at_long_wavelengths": 2.09, "electronic_permittivity": 4.36, "refractive_index_at_589_nm": 2.14, "refractive_index_at_589_nm_by_polarisation": {"perpendicular to the ab plane": 2.12, "along a": 2.13, "along b": 2.18}, "birefringence_at_long_wavelengths": 0.061, "birefringence_at_589_nm": 0.066, "abbe_number": 28, "onset_of_direct_absorption_at_1_per_μm_eV": 4.81, "onset_above_band_gap_eV": 0.2, "onset_of_direct_absorption_at_10_per_μm_eV": 5.11, "direct_absorption_at_589_nm_per_μm": 0, "efficiency_of_an_ideal_solar_cell_0.5_μm_thick_by_direct_absorption_percent": 0.0}, "measured": ["Measured: refractive index 1.97 (single crystal, least principal value).", "Measured: refractive index 2.16 (single crystal, middle principal value)."], "structure": {"cell": {"a": 7.677, "b": 5.484, "c": 13.432, "beta": 98.31}, "sites": [["Ca", "2a", 0.1398, 0, 0.0661], ["Ca", "2a", 0.2299, 0.4196, 0.4143], ["Ca", "2a", 0.2829, 0.9035, 0.6233], ["Ca", "2a", 0.3582, 0.4278, 0.8982], ["Nb", "2a", 0.0323, 0.4177, 0.616], ["Nb", "2a", 0.0784, 0.9368, 0.823], ["Nb", "2a", 0.4119, 0.4411, 0.1742], ["Nb", "2a", 0.474, 0.9172, 0.382], ["O", "2a", 0.0163, 0.0981, 0.6807], ["O", "2a", 0.05, 0.6867, 0.52], ["O", "2a", 0.0731, 0.206, 0.9047], ["O", "2a", 0.1171, 0.6111, 0.7244], ["O", "2a", 0.1358, 0.716, 0.9269], ["O", "2a", 0.1729, 0.3327, 0.1942], ["O", "2a", 0.2225, 0.9837, 0.3899], ["O", "2a", 0.2716, 0.3152, 0.5873], ["O", "2a", 0.3269, 0.0068, 0.8022], ["O", "2a", 0.3664, 0.7328, 0.1148], ["O", "2a", 0.4128, 0.2373, 0.0618], ["O", "2a", 0.4276, 0.5948, 0.3215], ["O", "2a", 0.4608, 0.685, 0.5213], ["O", "2a", 0.4963, 0.6081, 0.7274]], "relaxed_in": "r²SCAN", "starting_structure": "a calculated one from the Materials Project"}, "ground_state": {"method": "r²SCAN", "program": "dft", "energy_above_hull_meV_per_atom": 0, "magnetic_order": "none"}, "notes_on_the_results": {"notes": ["Every transition is moved up by 1.00 eV, which makes the least direct gap 4.61 eV, as in HSE06. That is also its band gap.", "The transition across r²SCAN's least direct gap, at Γ, is weak: its Kane energy 2|p|²/m is 0.03 eV, as a mean over polarisations. That is summed over the 2 transitions within about 0.03 eV of the lowest. The first transition at that point whose mean Kane energy is 1 eV or more lies 0.63 eV higher.", "The polarisations' onsets lie close together: their spread, from where one reaches 1 per μm to where all do, is 0.07 eV.", "Up to 12 eV, the mean ε₂, smoothed, has peaks of 7.5 at 6.7 eV and 5.1 at 10.0 eV."]}, "run_times": {"this_property": ["HSE06 single point (44 atoms, 12 k-points): 4.7 min on 16 vCPUs (AMD EPYC).", "r²SCAN single point with independent-particle optics, 2 runs (44 atoms, 36 k-points): 83 s (1 k-point for the optics, 153 empty bands) and 27 min (204 empty bands) on 16 vCPUs.", "Together these used 8.8 vCPU-hours."]}}